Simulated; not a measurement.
{"formula": "Ba2GaSn3", "space_group": "Cm", "property": "relaxed structure and formation energy", "method": {"name": "r²SCAN", "program": "dft", "known_error": "On alloys and other crystals with few anions or none in our tests, it missed measured formation enthalpies by 0.05 eV per atom and volumes by 1.5% on average. Its competing phases and elements may have used any of our builds. Put on one zero, their energies agreed within 0.13 meV per atom in nine of ten, but about one magnetic run in fifty ended in another state."}, "notes": ["A learned potential took the relaxation's first steps, and DFT finished it. No distortion of lower symmetry was looked for, except any that an order of spins or orbitals brings, so the crystal may be unstable against one.", "The values with spin–orbit coupling rest on a further run, with no atom moved. All the others leave it out.", "The hull is built from a list of measured and predicted phases of these elements, in the same method. Most of those were relaxed by a learned potential and then loosely by DFT, which in a few left the potential's cell as it was.", "The states at the Fermi level are averaged over about 0.1 eV.", "A label such as Ba1 counts that element's sites, in the structure's order.", "The formation energy is relative to bcc Ba, α-Ga and grey Sn.", "Our list of phases has no other structure of this formula, so none was compared.", "r²SCAN puts grey tin, the reference for Sn, about 0.1 eV per atom too far below white tin, the metal (against the real difference in Mehl et al., arXiv:2010.07168). So a metal's formation energy can be about 0.1 eV too high for each Sn atom, as our fit to measured intermetallics also finds, with a wide scatter. That changes its energy above the hull only where elemental Sn is a competing phase."], "values": {"formation_energy_eV_per_atom": -0.666, "energy_above_hull_meV_per_atom": 18, "cohesive_energy_eV_per_atom": 3.45, "band_gap_eV": 0.0, "states_at_fermi_level_per_eV_per_atom": 0.43, "unenhanced_sommerfeld_coefficient_mJ_per_K2_per_mol_of_atoms": 1.02, "density_g_per_cm3": 5.71, "volume_Å3_per_atom": 33.98, "magnetic_order": "none", "formation_energy_with_spin_orbit_eV_per_atom": -0.668, "band_gap_with_spin_orbit_eV": 0.0, "states_at_fermi_level_with_spin_orbit_per_eV_per_atom": 0.43, "dimensions_of_bonding": 3, "is_polar": true, "nearest_neighbours_Å": {"Ga–Sn": 2.75, "Sn–Sn": 2.9, "Ba–Ga": 3.36}, "neighbours": {"Ba1": "1 Ga at 3.36 Å and 5 Sn (2 at 3.48, 2 at 3.51 and 1 at 3.55 Å) [2 more Sn at 4.06 Å]", "Ba2": "2 Ga at 3.46 Å and 9 Sn at 3.54 to 4.14 Å", "Ga": "3 Sn (1 at 2.75 and 2 at 2.77 Å) and 3 Ba (1 at 3.36 and 2 at 3.46 Å)", "Sn1": "1 Ga at 2.75 Å, 2 Sn at 2.90 Å and 3 Ba (2 at 3.51 and 1 at 3.60 Å) [3 more Ba at 4.12 to 4.22 Å]", "Sn2": "3 Sn (2 at 2.90 and 1 at 2.93 Å) and 6 Ba (3 at 3.48 to 3.54 and 3 at 4.14 to 4.20 Å)", "Sn3": "2 Ga at 2.77 Å, 1 Sn at 2.93 Å and 6 Ba at 3.55 to 4.06 Å"}, "lowest_mixture_of_other_formulas": [{"formula": "BaSn2", "space_group": "P-3m1", "share_of_atoms": 0.5, "formation_energy_eV_per_atom": -0.696, "structure_is_from": "the Materials Project"}, {"formula": "BaGaSn", "space_group": "P6_3/mmc", "share_of_atoms": 0.5, "formation_energy_eV_per_atom": -0.673, "structure_is_by_analogy": true}], "energy_above_that_mixture_meV_per_atom": 18}, "structure": {"cell": {"a": 13.53, "b": 4.649, "c": 8.065, "beta": 126.5}, "sites": [["Ba", "2a", 0, 0, 0], ["Ba", "2a", 0.4919, 0, 0.4991], ["Ga", "2a", 0.192, 0, 0.8651], ["Sn", "2a", 0.2842, 0, 0.6391], ["Sn", "2a", 0.7014, 0, 0.3718], ["Sn", "2a", 0.776, 0, 0.0972]], "relaxed_in": "r²SCAN", "before_relaxation": {"source": "a calculated one from the Alexandria database", "space_group": "Cm", "cell": {"a": 13.531, "b": 4.702, "c": 8.144, "beta": 126.96}, "sites": [["Ba", "2a", 0, 0, 0], ["Ba", "2a", 0.4908, 0, 0.4973], ["Ga", "2a", 0.1886, 0, 0.8612], ["Sn", "2a", 0.2847, 0, 0.6398], ["Sn", "2a", 0.7011, 0, 0.3707], ["Sn", "2a", 0.7766, 0, 0.0966]]}}, "notes_on_the_results": {"notes": ["The relaxed crystal is itself among the listed phases, one from Alexandria.", "No moments survive from a start with parallel spins."]}, "run_times": {"relaxation_and_ground_state": ["The learned potential PET-MAD, first guess at the structure, which DFT may not use (6 atoms): 14 s on 4 vCPUs (AMD EPYC).", "r²SCAN single point, 4 runs (6 atoms): from 16 s (45 k-points, spin-polarised) to 35 s (432 k-points) on 4 vCPUs (AMD EPYC), summing to 92 s.", "r²SCAN relaxation (6 atoms, 192 k-points, 4 steps): 12 s on 16 vCPUs (AMD EPYC).", "r²SCAN single point with band energies (6 atoms, 240 k-points, bands at 315 k-points): 15 s on 16 vCPUs (AMD EPYC).", "r²SCAN single point with density of states (6 atoms, 108 k-points, 864-point k-mesh for the density of states): 11 s on 16 vCPUs (AMD EPYC).", "r²SCAN+SOC single point with density of states (6 atoms, 108 k-points, 864-point k-mesh for the density of states): 41 s on 16 vCPUs (AMD EPYC).", "Together these used 28 vCPU-minutes."]}}